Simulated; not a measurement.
{"formula": "BaCuSi", "space_group": "P2_13", "property": "plasma frequency and Fermi velocity", "method": {"name": "r²SCAN", "program": "The DFT code and BoltzTraP2 26.3.1", "known_error": "In our tests on 28 metals, its plasma frequencies missed the measured ones by 13% in the median and were mostly too high, most of all in the magnets Fe and FeSn, at 1.7 and 2.6 times the measured."}, "notes": ["BoltzTraP2 interpolated the bands from 295 irreducible k-points. The sums over the Fermi surface are at 300 K, without spin–orbit coupling. The plasma frequency is Drude's, unscreened. All electrons are taken to have one mean free path λ, which isn't calculated. Correlations that make electrons heavier are left out."], "structure": {"cell": {"a": 6.618}, "sites": [["Ba", "4a", 0.1244, 0.1244, 0.1244], ["Cu", "4a", 0.3983, 0.3983, 0.3983], ["Si", "4a", 0.8413, 0.8413, 0.8413]], "relaxed_in": "r²SCAN", "starting_structure": "a calculated one from the Alexandria database"}, "values": {"plasma_frequency_eV": 2.04, "rms_fermi_velocity_1e5_m_per_s": 2.96, "resistivity_times_mean_free_path_1e-16_ohm_m2": 37.6}, "ground_state": {"method": "r²SCAN", "program": "dft", "energy_above_hull_meV_per_atom": 21, "magnetic_order": "none"}, "notes_on_the_results": {"notes": ["On their own k-mesh, these sums have 0.44 states per eV and atom at the Fermi level."]}, "run_times": {"this_property": ["r²SCAN single point with band energies (12 atoms, 250 k-points, bands at 22 k-points): 26 s on 4 vCPUs (AMD EPYC).", "r²SCAN single point with band energies, 6 runs (12 atoms, 250 k-points): from 12 s (bands at 48 k-points) to 35 s (bands at 320 k-points) on 16 vCPUs (AMD EPYC), summing to 2.6 min.", "BoltzTraP2, band interpolation and Boltzmann transport, 4 runs (12 atoms, 4 bands): from 2 s (22 irreducible k-points) to 3 s (295 irreducible k-points) on 4 vCPUs (AMD EPYC), summing to 9 s.", "Together these used 44 vCPU-minutes."]}}